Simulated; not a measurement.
{"formula": "ZnGaCrO4", "space_group": "Imma", "property": "magnetic ordering temperature, exchange couplings and magnons", "method": {"name": "r²SCAN+U (U = 1 eV on Cr) fit to collinear orders' energies, with a classical Monte Carlo", "program": "The DFT code and UppASD 6.0.2", "known_error": "On oxides and fluorides with a U it was mostly too low, and came within a quarter of the measured ordering temperature for 7 of 9 in our first test but only 1 of 11 in a second, where it gave 0.1 to 2 times the measured one, and it was far too high for a ferromagnetic iodide."}, "notes": ["These values belong to the calculated collinear order, which may well not be the real one, and another order would have others.", "The couplings are from the energies of collinear orders, with the relaxed crystal held. 16 runs were made, in cells of up to 28 atoms. The k-meshes have 32 to 72 points.", "The model leaves out anisotropy, which can hold a collinear order against a small gain.", "The Curie–Weiss temperature is much rougher than an ordering temperature, and can have the wrong sign where couplings compete.", "A coupling's neighbours are the number of such pairs that an atom of its first site has, on average.", "With the same couplings, quantum spins S would have mean-field and Curie–Weiss temperatures (S + 1)/S times as large as these classical ones.", "With a U the couplings and magnons may still be too strong. Classical spins order too low, which can hide that in the temperature.", "The remaining notes are on the crystal's structure and ground state.", "In our tests on oxides, the gap in r²SCAN with a U missed measured ones by 0.5 eV on average, and was about as often too wide as too narrow.", "r²SCAN+U can choose the wrong magnetic order, or give one to a crystal that really has none."], "caution": "Some of these results are doubtful; see the notes after them.", "structure": {"cell": {"a": 5.895, "b": 5.868, "c": 8.363}, "sites": [["Zn", "4e", 0, 0.25, 0.6248], ["Ga", "4c", 0.25, 0.25, 0.25], ["Cr", "4a", 0, 0, 0], ["O", "8h", 0, 0.023, 0.2383], ["O", "8i", 0.2288, 0.25, 0.0129]], "relaxed_in": "r²SCAN+U (U = 1 eV on Cr)", "starting_structure": "a calculated one from the Alexandria database"}, "values": {"neel_temperature_K": null, "mean_field_temperature_K": null, "curie_weiss_temperature_K": -59, "model_keeps_the_order": false, "magnon_bandwidth_meV": null, "mean_spins_with_what_they_induce_μB": {"Cr": 3.0}, "chief_couplings": [{"pair": "Cr–Cr", "distance_Å": 2.93, "neighbours": 2, "spins": "opposed", "J_meV": -5.49}, {"pair": "Cr–Cr", "distance_Å": 5.12, "neighbours": 4, "spins": "half opposed", "J_meV": -0.31}, {"pair": "Cr–Cr", "distance_Å": 5.87, "neighbours": 2, "spins": "parallel", "J_meV": -0.25}, {"pair": "Cr–Cr", "distance_Å": 5.9, "neighbours": 4, "spins": "half opposed", "J_meV": -0.41}, {"pair": "Cr–Cr", "distance_Å": 5.9, "neighbours": 2, "spins": "opposed", "J_meV": -0.26}, {"pair": "Cr–Cr", "distance_Å": 5.9, "neighbours": 4, "spins": "half opposed", "J_meV": -0.14}, {"pair": "Cr–Cr", "distance_Å": 6.59, "neighbours": 4, "spins": "parallel", "J_meV": 0.05}]}, "ground_state": {"method": "r²SCAN+U", "program": "dft", "energy_above_hull_meV_per_atom": 4, "magnetic_order": "antiferromagnetic"}, "notes_on_the_results": {"notes": ["They are fitted to E = −Σ J e·e over pairs of unit vectors, so a positive J favours parallel spins. There are 7 couplings, out to 6.6 Å, which take in those of longer bonds. The fit misses the energies by 0.02 meV per spin, where those energies span 13 meV per spin.", "All of one atom's couplings add up to: Cr +11.2 meV. In such a sum each counts as positive where it favours this order. In the model, parallel spins lie 13 meV per spin above this order, with the structure held.", "Cooled in UppASD, the model ends in a spiral or canted state, 0.08 meV per spin below this order. That gain is 1.4% of the cooled state's energy. In that state the Cr–Cr pairs at 5.90 Å that are parallel in this order have a mean cosine of −0.31, and the Cr–Cr pairs at 5.90 Å that are opposed in this order have a mean cosine of −0.49.", "In a classical Monte Carlo (UppASD) the cooled state orders at 13 K, against 44 K in mean field. Since that state isn't the collinear order that was calculated, neither of its temperatures is given as a value."]}, "run_times": {"this_property": ["r²SCAN+U single point, 11 runs (28 atoms, 32 k-points, spin-polarised): 9 to 16 s each on 16 vCPUs (AMD EPYC), summing to 2.0 min.", "r²SCAN+U single point, 5 runs (spin-polarised): from 11 s (14 atoms, 72 k-points) to 22 s (28 atoms, 36 k-points) on 4 vCPUs (AMD EPYC), summing to 84 s.", "UppASD, classical Heisenberg Monte Carlo temperature scan with the model's ground state (4 spins and 44 couplings per cell, supercells of some thousands of spins): 30 s on 16 vCPUs (AMD EPYC).", "Together these used 46 vCPU-minutes."]}}